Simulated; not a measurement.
{"formula": "Cs3NaAu2P2", "space_group": "Pm", "property": "effective masses", "method": {"name": "r²SCAN+rVV10 without spin–orbit coupling or phonons, as the bare bands' conductivity masses, averaged over each edge's carriers at 300 K", "program": "The DFT code and BoltzTraP2 26.3.1", "known_error": "In our tests against HSE06 with spin–orbit coupling, r²SCAN's mean masses were 8% off for the electrons of 12 semiconductors and 13% off for the holes of nine, which were mostly too light."}, "notes": ["A carrier's mass is the harmonic mean over directions.", "The distance to the next band is the least at one k-point, among the states within 0.1 eV of the edge.", "Spin–orbit coupling on its heavy atoms can change the masses markedly.", "Coordinates of k are in the reciprocal axes of the conventional cell."], "caution": "The crystal's structure or ground state is in some doubt; see the notes after the results.", "values": {"electron_mass_mₑ": 0.52, "electron_masses_by_direction_mₑ": {"along b": 0.34, "along [10−1]": 0.62, "along [101]": 0.77}, "electron_density_of_states_mass_mₑ": 0.54, "effective_density_of_conduction_states_at_300_K_per_cm3": 1e+19, "conduction_bottom_at": "Γ", "distance_to_the_next_conduction_band_eV": 0.54, "hole_mass_mₑ": 2.6, "hole_masses_by_direction_mₑ": {"along b": 1.7, "at 4° from c": 2.3, "at 4° from the normal to the bc plane": 7.2}, "hole_density_of_states_mass_mₑ": 5.4, "effective_density_of_valence_states_at_300_K_per_cm3": 3.2e+20, "valence_top_at": "near k = (0.39, 0.01, −0.07)", "distance_to_the_next_valence_band_eV": 0.57}, "structure": {"cell": {"a": 6.457, "b": 6.25, "c": 6.582, "beta": 105.96}, "sites": [["Cs", "1a", 0, 0, 0], ["Cs", "1a", 0.3366, 0, 0.6447], ["Cs", "1b", 0.6436, 0.5, 0.9299], ["Na", "1b", 0.3703, 0.5, 0.3403], ["Au", "2c", 0.8044, 0.2441, 0.4467], ["P", "1a", 0.5553, 0, 0.2221], ["P", "1b", 0.0653, 0.5, 0.6242]], "relaxed_in": "r²SCAN+rVV10", "starting_structure": "a calculated one from the Open Quantum Materials Database"}, "ground_state": {"method": "r²SCAN+rVV10", "program": "dft", "energy_above_hull_meV_per_atom": 54, "magnetic_order": "none"}, "notes_on_the_results": {"notes": ["The remaining notes are on the crystal's structure and ground state.", "At its size, the gap in r²SCAN+rVV10 is typically 20 to 40% too narrow, by our tests, and can be under half the real one."]}, "run_times": {"this_property": ["r²SCAN+rVV10 single point with band energies, 6 runs (8 atoms, 90 k-points): from 14 s (bands at 248 k-points) to 23 s (bands at 320 k-points) on 16 vCPUs, summing to 1.8 min.", "r²SCAN+rVV10 single point with band energies (8 atoms, 90 k-points, bands at 1 k-point): 35 s on 4 vCPUs (Intel Xeon).", "BoltzTraP2, band interpolation and Boltzmann transport (8 atoms, 3 bands, 756 irreducible k-points): 20 s on 4 vCPUs (AMD EPYC).", "Together these used 32 vCPU-minutes."]}}